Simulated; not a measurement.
{"formula": "(H3O)F", "space_group": "Pnma", "property": "electric field gradients and quadrupole couplings", "method": {"name": "r²SCAN+rVV10", "program": "dft", "known_error": "In our tests on 74 crystals, 83 quadrupole couplings of various elements lay typically 10% from the measured ones, and within 25% four times in five, though small ones can be far off."}, "notes": ["The gradients are for atoms at rest. Vzz is the tensor's principal value of largest size. A coupling is the size of eQVzz/h, for the isotope's tabulated quadrupole moment Q (Stone, IAEA, INDC(NDS)-0833, 2021). A site's number counts its element's sites in the structure's order.", "Our tests had no ²H. Where water or a CH₃, NH₃ or NH₄ group turns, a measured coupling is an average, and can be far smaller.", "The remaining notes are on the crystal's structure and ground state.", "In a crystal of molecules, the gap in r²SCAN+rVV10 was typically 35 to 45% narrower than by G₀W₀ in our tests."], "caution": "The crystal's structure or ground state is in some doubt; see the notes after the results.", "values": {"sites": {"O": {"Vzz_1e21_V_per_m2": -11.6, "asymmetry": 0.03, "Vzz_axis": "at 70° to the line to its nearest atom, an H", "isotope": "17O", "quadrupole_coupling_size_MHz": 7.21, "highest_NQR_line_MHz": 2.16}, "H1": {"Vzz_1e21_V_per_m2": 1.91, "asymmetry": 0.17, "isotope": "2H", "quadrupole_coupling_size_MHz": 0.132, "highest_NQR_line_MHz": 0.105}, "H2": {"Vzz_1e21_V_per_m2": 1.98, "asymmetry": 0.14, "isotope": "2H", "quadrupole_coupling_size_MHz": 0.137, "highest_NQR_line_MHz": 0.107}, "F": {"Vzz_1e21_V_per_m2": -6.32, "asymmetry": 0.03}}}, "structure": {"cell": {"a": 5.82, "b": 4.163, "c": 5.984}, "sites": [["O", "4c", 0.0694, 0.25, 0.167], ["H", "4c", 0.1918, 0.25, 0.0432], ["H", "8d", 0.0936, 0.0479, 0.2622], ["F", "4c", 0.3669, 0.25, 0.8768]], "relaxed_in": "r²SCAN+rVV10", "starting_structure": "a measured one, of the deuterated compound, from the Crystallography Open Database"}, "ground_state": {"method": "r²SCAN+rVV10", "program": "dft", "energy_above_hull_meV_per_atom": 0, "magnetic_order": "none"}, "notes_on_the_results": {"notes": ["Among the atoms of O, Vzz lies along 2 different directions.", "By Löwdin's projections, O's p orbital along the axis of Vzz holds 1.90 electrons, and the two across it 1.54 each on average. These counts move charge from anions to cations, so they compare only between sites with like neighbours, and to about 0.03 electron. In our tests such counts followed large changes of a gradient, but not always those of about 10%.", "The remaining notes are on the crystal's structure and ground state.", "Its volume ends 10% smaller and its cell's a ends 6% shorter than in the measured structure from which it began. The calculation leaves out thermal and zero-point expansion."]}, "run_times": {"this_property": ["r²SCAN+rVV10 single point with electric field gradients (20 atoms, 280 k-points): 4 s on 16 vCPUs (AMD EPYC).", "r²SCAN+rVV10 single point (20 atoms, 280 k-points): 5 s on 16 vCPUs (AMD EPYC).", "Together these used 2.4 vCPU-minutes."]}}